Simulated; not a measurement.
{"formula": "Ba3Ge2N2", "space_group": "P2_1/m", "property": "electric field gradients and quadrupole couplings", "method": {"name": "r²SCAN+rVV10", "program": "dft", "known_error": "In our tests on 74 crystals, 83 quadrupole couplings of various elements lay typically 10% from the measured ones, and within 25% four times in five, though small ones can be far off."}, "notes": ["The gradients are for atoms at rest. Vzz is the tensor's principal value of largest size. A coupling is the size of eQVzz/h, for the isotope's tabulated quadrupole moment Q (Stone, IAEA, INDC(NDS)-0833, 2021). A site's number counts its element's sites in the structure's order."], "values": {"sites": {"Ba1": {"Vzz_1e21_V_per_m2": -11.0, "asymmetry": 0.08, "isotope": "137Ba", "quadrupole_coupling_size_MHz": 63.0, "highest_NQR_line_MHz": 31.5}, "Ba2": {"Vzz_1e21_V_per_m2": 9.67, "asymmetry": 0.42, "isotope": "137Ba", "quadrupole_coupling_size_MHz": 55.2, "highest_NQR_line_MHz": 28.4}, "Ba3": {"Vzz_1e21_V_per_m2": -4.3, "asymmetry": 0.2, "isotope": "137Ba", "quadrupole_coupling_size_MHz": 24.5, "highest_NQR_line_MHz": 12.3}, "Ge1": {"Vzz_1e21_V_per_m2": 15.1, "asymmetry": 0.63, "isotope": "73Ge", "quadrupole_coupling_size_MHz": 71.6, "highest_NQR_line_MHz": 11.5}, "Ge2": {"Vzz_1e21_V_per_m2": -5.25, "asymmetry": 0.39, "isotope": "73Ge", "quadrupole_coupling_size_MHz": 24.9, "highest_NQR_line_MHz": 4.09}, "N1": {"Vzz_1e21_V_per_m2": -2.75, "asymmetry": 0.77, "Vzz_axis": "at 83° to its shortest bond (to Ge)", "isotope": "14N", "quadrupole_coupling_size_MHz": 1.36, "highest_NQR_line_MHz": 1.28}, "N2": {"Vzz_1e21_V_per_m2": -2.66, "asymmetry": 0.65, "Vzz_axis": "at 87° to its shortest bond (to Ge)", "isotope": "14N", "quadrupole_coupling_size_MHz": 1.31, "highest_NQR_line_MHz": 1.2}}}, "structure": {"cell": {"a": 9.628, "b": 4.016, "c": 10.111, "beta": 113.67}, "sites": [["Ba", "2e", 0.0284, 0.25, 0.1738], ["Ba", "2e", 0.6158, 0.25, 0.8571], ["Ba", "2e", 0.8129, 0.25, 0.4414], ["Ge", "2e", 0.2469, 0.25, 0.8468], ["Ge", "2e", 0.4222, 0.25, 0.4453], ["N", "2e", 0.0702, 0.25, 0.6756], ["N", "2e", 0.1809, 0.25, -0.0016]], "relaxed_in": "r²SCAN+rVV10", "starting_structure": "a measured one from the Crystallography Open Database"}, "ground_state": {"method": "r²SCAN+rVV10", "program": "dft", "energy_above_hull_meV_per_atom": 0, "magnetic_order": "none"}, "notes_on_the_results": {"notes": ["By Löwdin's projections, N1's p orbital along the axis of Vzz holds 1.48 electrons, and the two across it 1.35 each on average; N2's p orbital along the axis of Vzz holds 1.47 electrons, and the two across it 1.35 each on average. These counts move charge from anions to cations, so they compare only between sites with like neighbours, and to about 0.03 electron. So small an imbalance says little about the gradient.", "At Ba1, Ba2, Ba3, Ge1 and Ge2, a coarser mesh of k-points may change the gradient by up to a quarter, or by 0.04 × 10²¹ V/m² where it is small."]}, "run_times": {"this_property": ["r²SCAN+rVV10 single point with electric field gradients, 2 runs (14 atoms): 19 s (240 k-points) and 24 s (528 k-points) on 16 vCPUs.", "r²SCAN+rVV10 single point (14 atoms, 240 k-points): 25 s on 16 vCPUs (Intel Xeon).", "Together these used 18 vCPU-minutes."]}}